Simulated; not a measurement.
{"series": "ZrO2 with n Ca on cation sites and n anion vacancies, in a cell of 32 formula units, as a (001) film at 0% strain", "what_changes": "the number n", "about": "These values are gathered from the members' own records, and the series may have further members that aren't given here. A pair of members is compared in the methods that have both. The methods disagree on it if two put it in opposite orders, each by more than any stated margin, and it's otherwise too close to tell if one is within that margin. Signs are counted likewise. A percentage is null where the mean size is within the margin. Agreement between methods doesn't show that they're right.", "quantities": [{"quantity": "the monoclinic (P2₁/c) phase's energy over that of the polar phase in the film's named orientation, in meV per formula unit"}, {"quantity": "the tetragonal (P4₂/nmc) phase's energy over that of the polar phase in the film's named orientation, in meV per formula unit"}, {"quantity": "the best-oriented polar phase's energy over that of the polar phase in the film's named orientation, in meV per formula unit"}, {"quantity": "the polar phase's gap, in eV", "methods_and_checks": ["DFT, from structures that the learned potential PET-MAD proposed. Each semilocal functional has its own relaxations, and any other method is a single point on those of r²SCAN+rVV10. A film is a bulk cell, strained from its own composition's stress-free polar phase. The gap counts a defect's level. The nearest checks against measurements follow. The HSE06 gap, against a film of Hf0.5Zr0.5O2: 6% too high on 1 value (mark 10%). This met our marks."], "agreement": {"margin": 0.03, "all methods": {"on_each_pair's_order": {"agree": 3, "disagree": 0}}, "r²SCAN against r²SCAN+rVV10": {"on_each_pair's_order": {"agree": 3, "disagree": 0}, "mean_difference": 0.0267, "mean_absolute_difference_as_percent_of_the_mean_size": 0.6}, "PBEsol against r²SCAN+rVV10": {"on_each_pair's_order": {"agree": 3, "disagree": 0}, "mean_difference": -0.473, "mean_absolute_difference_as_percent_of_the_mean_size": 11.4}, "HSE06 against r²SCAN+rVV10": {"on_each_pair's_order": {"agree": 3, "disagree": 0}, "mean_difference": 1.13, "mean_absolute_difference_as_percent_of_the_mean_size": 27.0}, "LDA against r²SCAN+rVV10": {"on_each_pair's_order": {"agree": 1, "disagree": 0}, "mean_difference": -0.46, "mean_absolute_difference_as_percent_of_the_mean_size": 11.1}}}, {"quantity": "the barrier to uniform reversal by the tetragonal structure, in meV per formula unit"}, {"quantity": "the barrier to uniform reversal across the cation planes, in meV per formula unit"}, {"quantity": "the barrier on the lowest free path found, in meV per formula unit"}, {"quantity": "the polarisation that reverses by the tetragonal structure, in μC/cm²", "methods_and_checks": ["DFT, from structures that the learned potential PET-MAD proposed. Each semilocal functional has its own relaxations, and any other method is a single point on those of r²SCAN+rVV10. A film is a bulk cell, strained from its own composition's stress-free polar phase. The nearest checks against measurements follow, for r²SCAN+rVV10. The polarisation by the tetragonal route, against spontaneous ones inferred from Y-doped HfO2 films: 12% off on 3 values (mark 20%). This met our marks. That polarisation, against √3 times the remanent one of (111) HfO2 films with Ce, Y or Zr: 2.1 times as large on 5 values (mark 20%); the changes are 46% off; 2 of 2 go the right way. This missed our marks. A remanent value counts only the part of a film that is polar and switches."], "agreement": {"margin": 0.3, "all methods": {"on_each_pair's_order": {"agree": 1, "disagree": 0}}, "r²SCAN against r²SCAN+rVV10": {"on_each_pair's_order": {"agree": 1, "disagree": 0}, "mean_difference": -1.9, "mean_absolute_difference_as_percent_of_the_mean_size": 3.7}, "PBEsol against r²SCAN+rVV10": {"on_each_pair's_order": {"agree": 1, "disagree": 0}, "mean_difference": 0.8, "mean_absolute_difference_as_percent_of_the_mean_size": 1.6}, "LDA against r²SCAN+rVV10": {"on_each_pair's_order": {"agree": 1, "disagree": 0}, "mean_difference": 2.55, "mean_absolute_difference_as_percent_of_the_mean_size": 5.0}}}, {"quantity": "the polarisation that reverses across the cation planes, in μC/cm²", "methods_and_checks": ["DFT, from structures that the learned potential PET-MAD proposed. Each semilocal functional has its own relaxations, and any other method is a single point on those of r²SCAN+rVV10. A film is a bulk cell, strained from its own composition's stress-free polar phase. The nearest checks against measurements follow, for r²SCAN+rVV10. The polarisation by the tetragonal route, against spontaneous ones inferred from Y-doped HfO2 films: 12% off on 3 values (mark 20%). This met our marks. That polarisation, against √3 times the remanent one of (111) HfO2 films with Ce, Y or Zr: 2.1 times as large on 5 values (mark 20%); the changes are 46% off; 2 of 2 go the right way. This missed our marks. A remanent value counts only the part of a film that is polar and switches."]}]}